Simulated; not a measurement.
{"material": "amorphous Sc₀.₆Ti₀.₄O₁.₇ on Si", "family": "amorphous insulators on silicon, germanium and other cubic channels", "design": {"channel": "Si", "host": "Sc", "guest": "Ti", "share": 0.4, "nitrogen": 0}, "what": "one periodic stack of amorphous Sc₀.₆Ti₀.₄O₁.₇ and Si(001), with two interfaces", "formula": "Sc26Ti17O89Si88", "method": "A stack is periodic, with two abrupt interfaces on Si(001), and has no native oxide, interlayer, hydrogen or fixed charge. The insulator has just enough extra anions to take the electrons of the faces' cut bonds. The insulator was melted and quenched between the faces by the learned potential PET-MAD, with every mass set to 25 u, under restraints that keep the channel whole, its back bonds free of anions, the anions apart and the film unpolarised. Then r²SCAN relaxed it for up to about eight steps at one k-point, with the channel's inner planes held, and lined up the two sides by the potentials at their atoms. The insulator's edges are medians over 6 cells of the glass alone, which PET-MAD quenched and r²SCAN relaxed. They are from PBE0 with 1/ε∞ of exact exchange, in one snapshot of PET-MAD's zero-point and 300 K vibrations. The channel's edges are HSE06's at r²SCAN's lattice, with the valence edge raised as spin–orbit coupling raises r²SCAN's. The code is our DFT code, but for the channel's lattice and spin–orbit shift and the glass's ε∞, which are VASP's.", "check_against_measurements": {"summary": "This method failed its check, against internal photoemission from one group on 12 channels and photoemission from seven groups on silicon. Between channels, a change in the insulator's conduction edge over the channel's valence edge was 0.68 eV off (root mean square), where 0.5 was allowed and predicting no change gives 0.70. A change of insulator was 0.69 eV off for electrons, against 0.64, and 0.87 for holes, against 0.92. Without silica, both were about twice as far off as predicting no change. Against internal photoemission, the conduction edges of insulators other than silica lay 0.5 eV too low on silicon, on average, and 0.5 eV too high on germanium. Barriers for holes were 0.7 eV too high on average, and Al₂O₃'s and HfO₂'s on silicon 0.9 to 2.3 eV too high. Nine of the alloy channels weren't compared, SiGe among them. The channel's gap, which the barrier for electrons subtracts, is unchecked, as are the density, the permittivity and the bonds.", "properties": {}}, "caveats": ["The potential feels no long-range field, and it sets where the ions near the interface end up, and so the interface's dipole. Melting eight pairs again in r²SCAN moved their mean barriers by up to 0.7 eV, and the standard errors leave that out.", "A stack has a gap if r²SCAN gives it over 0.3 eV at its one k-point. The others are averaged in, and the mean is unsound if they are the majority.", "By our own rule, a cell is partly crystallised if its cations' strongest Bragg peak is over half a perfect crystal's. Glassy ones have 0.15 to 0.4 of it, and some lie between.", "The hybrid's gaps of these glasses can miss those of real films by about 2 eV either way. Silica's is 9.9 eV against a measured 8.9 (Afanas'ev and Stesmans, 2000)."], "against_photoemission": "This very pair wasn't compared. In the check's Sc₂O₃ on Si, the insulator's conduction edge over the channel's valence edge is 0.33 eV below one group's measured value, and the barrier for holes is 0.51 eV above what follows from that group's gap of the insulator. This design may miss by another amount.", "this_stack": {"electron_barrier_ev": 0.62, "hole_barrier_ev": 3.496, "r2scan_gap_at_one_k_point_ev": 0.604}, "mean_of_all_stacks": {"electron_barrier_ev": 0.532, "hole_barrier_ev": 3.584, "percent_with_a_gap": 70.0}, "partly_crystallised": false, "strongest_bragg_peak_of_the_cations": 0.283, "mean_atom_of_the_channel_faces": {"bonds_to_insulator_anions": 2.0, "bonds_to_insulator_cations": 0.0, "bonds_along_the_face": 0.0, "share_with_under_four_bonds": 0.0}, "largest_force_left_ev_angstrom": 0.089, "quench_ps": 14.4, "structure_from_learned_potential": {"lattice_angstrom": [[10.88, 0.0, 0.0], [0.0, 10.88, 0.0], [0.0, 0.0, 30.508]], "sites_fractional": [["Si", 0.9801, 0.9877, 0.4464], ["Si", 0.255, 0.2808, 0.4498], ["Si", 0.0207, 0.5275, 0.4482], ["Si", 0.2334, 0.7277, 0.4378], ["Si", 0.5161, 0.0178, 0.4502], ["Si", 0.7206, 0.2295, 0.4472], ["Si", 0.4765, 0.4751, 0.4435], ["Si", 0.7709, 0.7821, 0.4467], ["Si", 0.1196, 0.3811, 0.4014], ["Si", 0.366, 0.1261, 0.4076], ["Si", 0.122, 0.8796, 0.401], ["Si", 0.3762, 0.6181, 0.3973], ["Si", 0.6197, 0.3691, 0.4005], ["Si", 0.8701, 0.1282, 0.4027], ["Si", 0.6223, 0.88, 0.4024], ["Si", 0.8702, 0.6271, 0.4047], ["Si", 0.9982, 0.2501, 0.3579], ["Si", 0.2504, 0.003, 0.3583], ["Si", 0.9969, 0.749, 0.3575], ["Si", 0.2473, 0.4967, 0.3548], ["Si", 0.493, 0.2445, 0.3577], ["Si", 0.7494, 0.0012, 0.3568], ["Si", 0.502, 0.751, 0.357], ["Si", 0.7483, 0.4994, 0.3586], ["Si", 0.125, 0.125, 0.312], ["Si", 0.375, 0.375, 0.312], ["Si", 0.125, 0.625, 0.312], ["Si", 0.375, 0.875, 0.312], ["Si", 0.625, 0.125, 0.312], ["Si", 0.875, 0.375, 0.312], ["Si", 0.625, 0.625, 0.312], ["Si", 0.875, 0.875, 0.312], ["Si", 0.0, 0.0, 0.2675], ["Si", 0.25, 0.25, 0.2675], ["Si", 0.0, 0.5, 0.2675], ["Si", 0.25, 0.75, 0.2675], ["Si", 0.5, 0.0, 0.2675], ["Si", 0.75, 0.25, 0.2675], ["Si", 0.5, 0.5, 0.2675], ["Si", 0.75, 0.75, 0.2675], ["Si", 0.125, 0.375, 0.2229], ["Si", 0.375, 0.125, 0.2229], ["Si", 0.125, 0.875, 0.2229], ["Si", 0.375, 0.625, 0.2229], ["Si", 0.625, 0.375, 0.2229], ["Si", 0.875, 0.125, 0.2229], ["Si", 0.625, 0.875, 0.2229], ["Si", 0.875, 0.625, 0.2229], ["Si", 0.0, 0.25, 0.1783], ["Si", 0.25, 0.0, 0.1783], ["Si", 0.0, 0.75, 0.1783], ["Si", 0.25, 0.5, 0.1783], ["Si", 0.5, 0.25, 0.1783], ["Si", 0.75, 0.0, 0.1783], ["Si", 0.5, 0.75, 0.1783], ["Si", 0.75, 0.5, 0.1783], ["Si", 0.125, 0.125, 0.1337], ["Si", 0.375, 0.375, 0.1337], ["Si", 0.125, 0.625, 0.1337], ["Si", 0.375, 0.875, 0.1337], ["Si", 0.625, 0.125, 0.1337], ["Si", 0.875, 0.375, 0.1337], ["Si", 0.625, 0.625, 0.1337], ["Si", 0.875, 0.875, 0.1337], ["Si", 0.0021, 0.9994, 0.0867], ["Si", 0.2554, 0.2464, 0.0886], ["Si", 0.9997, 0.4985, 0.0921], ["Si", 0.2517, 0.7514, 0.0888], ["Si", 0.5052, 0.9972, 0.087], ["Si", 0.7538, 0.248, 0.0867], ["Si", 0.502, 0.4997, 0.0864], ["Si", 0.7474, 0.7516, 0.0873], ["Si", 0.1311, 0.3811, 0.0491], ["Si", 0.3825, 0.1255, 0.0421], ["Si", 0.1287, 0.8734, 0.042], ["Si", 0.3806, 0.6344, 0.0426], ["Si", 0.6294, 0.3744, 0.0408], ["Si", 0.8859, 0.1268, 0.0391], ["Si", 0.6302, 0.8755, 0.0379], ["Si", 0.873, 0.6166, 0.0477], ["Si", 0.0002, 0.2837, 0.9996], ["Si", 0.2742, 0.9852, 0.9977], ["Si", 0.0151, 0.7175, 0.0045], ["Si", 0.2311, 0.5249, 0.004], ["Si", 0.5281, 0.2281, 0.9953], ["Si", 0.7413, 0.0223, 0.9929], ["Si", 0.4783, 0.7746, 0.9922], ["Si", 0.7782, 0.4791, 0.997], ["O", 0.9144, 0.1389, 0.8292], ["Ti", 0.4859, 0.3277, 0.7269], ["Sc", 0.7785, 0.3211, 0.5541], ["O", 0.3103, 0.7743, 0.4802], ["Sc", 0.0544, 0.635, 0.6711], ["Sc", 0.0587, 0.989, 0.8392], ["O", 0.6278, 0.5253, 0.6565], ["O", 0.0157, 0.0593, 0.5866], ["O", 0.3596, 0.447, 0.7057], ["Sc", 0.7582, 0.4729, 0.8878], ["Ti", 0.1412, 0.1463, 0.9126], ["O", 0.6886, 0.033, 0.747], ["O", 0.7913, 0.9906, 0.9434], ["O", 0.6205, 0.122, 0.4607], ["O", 0.2403, 0.4205, 0.7901], ["O", 0.3959, 0.6665, 0.7488], ["O", 0.1842, 0.6965, 0.7133], ["O", 0.4124, 0.9531, 0.6875], ["O", 0.2073, 0.1013, 0.8575], ["Sc", 0.3557, 0.8162, 0.7846], ["Sc", 0.9411, 0.2114, 0.6226], ["O", 0.1109, 0.8414, 0.8915], ["Ti", 0.5628, 0.9305, 0.7131], ["Sc", 0.4474, 0.481, 0.5433], ["O", 0.3738, 0.8808, 0.9818], ["O", 0.2081, 0.3096, 0.5863], ["O", 0.4842, 0.9419, 0.7713], ["O", 0.4579, 0.2302, 0.8418], ["Ti", 0.7255, 0.4189, 0.7596], ["O", 0.1885, 0.8661, 0.8155], ["Ti", 0.2636, 0.8279, 0.6816], ["O", 0.9619, 0.6688, 0.8066], ["O", 0.3027, 0.3576, 0.8845], ["O", 0.5491, 0.4744, 0.8837], ["Sc", 0.0802, 0.7844, 0.7647], ["O", 0.6273, 0.262, 0.7624], ["Ti", 0.6654, 0.7482, 0.5504], ["O", 0.0784, 0.2744, 0.9529], ["O", 0.7494, 0.1691, 0.5937], ["O", 0.7349, 0.5234, 0.9496], ["Sc", 0.7978, 0.7296, 0.7117], ["O", 0.9834, 0.2738, 0.5542], ["O", 0.6418, 0.434, 0.5755], ["Ti", 0.643, 0.0392, 0.606], ["Sc", 0.0278, 0.0098, 0.7118], ["O", 0.1792, 0.9914, 0.6617], ["O", 0.8786, 0.9148, 0.8579], ["Sc", 0.7959, 0.0966, 0.8832], ["O", 0.1948, 0.6523, 0.7955], ["O", 0.5325, 0.5254, 0.4885], ["O", 0.9981, 0.4787, 0.4972], ["O", 0.1271, 0.6335, 0.454], ["O", 0.0962, 0.2956, 0.8676], ["O", 0.4461, 0.297, 0.5658], ["O", 0.075, 0.3026, 0.6592], ["Ti", 0.2113, 0.7416, 0.8597], ["Ti", 0.0837, 0.1453, 0.5375], ["O", 0.8885, 0.3782, 0.9873], ["O", 0.9462, 0.4717, 0.8734], ["Sc", 0.0217, 0.319, 0.7269], ["O", 0.1498, 0.7713, 0.6342], ["O", 0.1656, 0.5855, 0.8765], ["O", 0.394, 0.198, 0.7518], ["Sc", 0.2907, 0.0987, 0.7063], ["O", 0.1172, 0.616, 0.9867], ["Sc", 0.0737, 0.5211, 0.8212], ["O", 0.707, 0.6579, 0.8602], ["O", 0.2707, 0.5406, 0.5426], ["O", 0.7115, 0.7451, 0.4935], ["Sc", 0.2852, 0.6475, 0.6021], ["Ti", 0.3944, 0.8292, 0.5256], ["O", 0.3337, 0.2279, 0.6507], ["O", 0.902, 0.1173, 0.681], ["O", 0.0335, 0.0498, 0.4915], ["Sc", 0.4933, 0.6139, 0.6954], ["O", 0.1508, 0.5295, 0.6262], ["Sc", 0.269, 0.2639, 0.8276], ["O", 0.6776, 0.8993, 0.5754], ["Sc", 0.942, 0.881, 0.9182], ["Sc", 0.7289, 0.172, 0.7052], ["O", 0.2377, 0.079, 0.5609], ["Sc", 0.1424, 0.4362, 0.9144], ["Ti", 0.2551, 0.5411, 0.7468], ["O", 0.4869, 0.2692, 0.9461], ["O", 0.1826, 0.2662, 0.4974], ["Ti", 0.3541, 0.1799, 0.5903], ["O", 0.1263, 0.159, 0.7317], ["O", 0.768, 0.2898, 0.4916], ["O", 0.7921, 0.2828, 0.8836], ["O", 0.2235, 0.0581, 0.9545], ["O", 0.4951, 0.7072, 0.5509], ["O", 0.9673, 0.8067, 0.708], ["O", 0.8796, 0.8814, 0.4591], ["Sc", 0.8025, 0.9635, 0.7988], ["O", 0.4828, 0.0685, 0.5957], ["O", 0.6141, 0.7751, 0.7008], ["Ti", 0.4639, 0.3321, 0.8914], ["O", 0.7647, 0.651, 0.5805], ["O", 0.5745, 0.2733, 0.6798], ["O", 0.5192, 0.7189, 0.9456], ["O", 0.6501, 0.0216, 0.6657], ["O", 0.3781, 0.7196, 0.6569], ["O", 0.7566, 0.4571, 0.8161], ["Ti", 0.7682, 0.5314, 0.6235], ["Ti", 0.2165, 0.3738, 0.6402], ["O", 0.569, 0.475, 0.7421], ["O", 0.2281, 0.9098, 0.7366], ["O", 0.8311, 0.3278, 0.7225], ["O", 0.0027, 0.0645, 0.9065], ["O", 0.7589, 0.7919, 0.7783], ["O", 0.3837, 0.7466, 0.853], ["O", 0.9886, 0.3688, 0.792], ["O", 0.2811, 0.8297, 0.5681], ["O", 0.368, 0.3776, 0.4614], ["O", 0.2729, 0.4604, 0.9594], ["O", 0.6332, 0.1245, 0.9846], ["O", 0.6725, 0.0516, 0.8381], ["Sc", 0.534, 0.3801, 0.6252], ["O", 0.4732, 0.9585, 0.4971], ["Ti", 0.9352, 0.3043, 0.8446], ["Sc", 0.5325, 0.6614, 0.8857], ["Sc", 0.1527, 0.9406, 0.5998], ["O", 0.3972, 0.4939, 0.6151], ["O", 0.7888, 0.5787, 0.7476], ["O", 0.1025, 0.4898, 0.7194], ["Ti", 0.7959, 0.6481, 0.8072], ["Sc", 0.1311, 0.4221, 0.5371], ["O", 0.9344, 0.7609, 0.9636], ["Sc", 0.5495, 0.1149, 0.7959], ["O", 0.9851, 0.9559, 0.7754], ["O", 0.8539, 0.3884, 0.6142], ["O", 0.8693, 0.6178, 0.6618]]}, "structure_after_r2scan": {"lattice_angstrom": [[10.88, 0.0, 0.0], [0.0, 10.88, 0.0], [0.0, 0.0, 30.508]], "sites_fractional": [["Si", 0.9811, 0.9849, 0.4454], ["Si", 0.2547, 0.2787, 0.4516], ["Si", 0.0228, 0.5243, 0.4506], ["Si", 0.2309, 0.7264, 0.4384], ["Si", 0.5164, 0.0176, 0.4501], ["Si", 0.7195, 0.2278, 0.4469], ["Si", 0.4742, 0.4733, 0.4442], ["Si", 0.7724, 0.7822, 0.4471], ["Si", 0.1191, 0.3788, 0.4032], ["Si", 0.3649, 0.1247, 0.4086], ["Si", 0.1224, 0.8777, 0.4006], ["Si", 0.3754, 0.6179, 0.3986], ["Si", 0.6183, 0.3686, 0.4011], ["Si", 0.8704, 0.1276, 0.4032], ["Si", 0.6224, 0.8786, 0.4032], ["Si", 0.8704, 0.6238, 0.4068], ["Si", 0.9982, 0.25, 0.358], ["Si", 0.2504, 0.0022, 0.358], ["Si", 0.9955, 0.7464, 0.3579], ["Si", 0.2465, 0.4958, 0.3556], ["Si", 0.4921, 0.2439, 0.3578], ["Si", 0.7492, 0.0006, 0.357], ["Si", 0.5013, 0.7501, 0.3572], ["Si", 0.7481, 0.4989, 0.3589], ["Si", 0.125, 0.125, 0.312], ["Si", 0.375, 0.375, 0.312], ["Si", 0.125, 0.625, 0.312], ["Si", 0.375, 0.875, 0.312], ["Si", 0.625, 0.125, 0.312], ["Si", 0.875, 0.375, 0.312], ["Si", 0.625, 0.625, 0.312], ["Si", 0.875, 0.875, 0.312], ["Si", 0.0, 0.0, 0.2675], ["Si", 0.25, 0.25, 0.2675], ["Si", 0.0, 0.5, 0.2675], ["Si", 0.25, 0.75, 0.2675], ["Si", 0.5, 0.0, 0.2675], ["Si", 0.75, 0.25, 0.2675], ["Si", 0.5, 0.5, 0.2675], ["Si", 0.75, 0.75, 0.2675], ["Si", 0.125, 0.375, 0.2229], ["Si", 0.375, 0.125, 0.2229], ["Si", 0.125, 0.875, 0.2229], ["Si", 0.375, 0.625, 0.2229], ["Si", 0.625, 0.375, 0.2229], ["Si", 0.875, 0.125, 0.2229], ["Si", 0.625, 0.875, 0.2229], ["Si", 0.875, 0.625, 0.2229], ["Si", 0.0, 0.25, 0.1783], ["Si", 0.25, 0.0, 0.1783], ["Si", 0.0, 0.75, 0.1783], ["Si", 0.25, 0.5, 0.1783], ["Si", 0.5, 0.25, 0.1783], ["Si", 0.75, 0.0, 0.1783], ["Si", 0.5, 0.75, 0.1783], ["Si", 0.75, 0.5, 0.1783], ["Si", 0.125, 0.125, 0.1337], ["Si", 0.375, 0.375, 0.1337], ["Si", 0.125, 0.625, 0.1337], ["Si", 0.375, 0.875, 0.1337], ["Si", 0.625, 0.125, 0.1337], ["Si", 0.875, 0.375, 0.1337], ["Si", 0.625, 0.625, 0.1337], ["Si", 0.875, 0.875, 0.1337], ["Si", 0.0032, 0.9982, 0.0865], ["Si", 0.2546, 0.2468, 0.0891], ["Si", 0.0004, 0.4982, 0.0917], ["Si", 0.2502, 0.7534, 0.0883], ["Si", 0.5051, 0.9963, 0.0872], ["Si", 0.7534, 0.2487, 0.0874], ["Si", 0.5015, 0.5005, 0.0868], ["Si", 0.7483, 0.751, 0.0874], ["Si", 0.1344, 0.3822, 0.0485], ["Si", 0.3793, 0.1242, 0.043], ["Si", 0.1268, 0.8732, 0.0395], ["Si", 0.3818, 0.6376, 0.0431], ["Si", 0.6283, 0.3742, 0.0414], ["Si", 0.887, 0.1294, 0.0403], ["Si", 0.6321, 0.876, 0.0378], ["Si", 0.8733, 0.6169, 0.0472], ["Si", 0.9995, 0.2863, 0.0006], ["Si", 0.2739, 0.9879, 0.9963], ["Si", 0.0146, 0.7134, 0.0026], ["Si", 0.2365, 0.5266, 0.0042], ["Si", 0.5272, 0.2237, 0.9985], ["Si", 0.7434, 0.026, 0.9952], ["Si", 0.478, 0.7785, 0.9935], ["Si", 0.7771, 0.4776, 0.9985], ["O", 0.9012, 0.1549, 0.8302], ["Ti", 0.46, 0.3128, 0.7236], ["Sc", 0.7791, 0.3237, 0.5532], ["O", 0.3038, 0.775, 0.482], ["Sc", 0.0447, 0.6288, 0.6694], ["Sc", 0.0378, 0.0162, 0.834], ["O", 0.6369, 0.5122, 0.6612], ["O", 0.0083, 0.0486, 0.5872], ["O", 0.3419, 0.4376, 0.7006], ["Sc", 0.7204, 0.4674, 0.8908], ["Ti", 0.1487, 0.1585, 0.912], ["O", 0.6741, 0.0121, 0.7496], ["O", 0.7993, 0.9974, 0.9458], ["O", 0.6203, 0.1211, 0.4623], ["O", 0.2299, 0.4191, 0.7904], ["O", 0.3838, 0.6538, 0.7461], ["O", 0.1636, 0.6853, 0.7146], ["O", 0.3929, 0.9483, 0.6928], ["O", 0.1855, 0.1236, 0.8502], ["Sc", 0.3376, 0.7953, 0.788], ["Sc", 0.9253, 0.1967, 0.6214], ["O", 0.132, 0.8398, 0.9113], ["Ti", 0.5458, 0.9166, 0.7159], ["Sc", 0.4583, 0.498, 0.5463], ["O", 0.3758, 0.8857, 0.9811], ["O", 0.1984, 0.3159, 0.5956], ["O", 0.4687, 0.927, 0.7754], ["O", 0.4509, 0.2275, 0.845], ["Ti", 0.6986, 0.3963, 0.7585], ["O", 0.1516, 0.8577, 0.8246], ["Ti", 0.2468, 0.8222, 0.6861], ["O", 0.9568, 0.6515, 0.7977], ["O", 0.2689, 0.3203, 0.8897], ["O", 0.5152, 0.4667, 0.8891], ["Sc", 0.0613, 0.7789, 0.7681], ["O", 0.6005, 0.2381, 0.7592], ["Ti", 0.6644, 0.7567, 0.5512], ["O", 0.0802, 0.2755, 0.9536], ["O", 0.7352, 0.1751, 0.597], ["O", 0.7252, 0.5208, 0.9516], ["Sc", 0.7839, 0.714, 0.7187], ["O", 0.9771, 0.2625, 0.5549], ["O", 0.6441, 0.4386, 0.5755], ["Ti", 0.625, 0.0448, 0.6083], ["Sc", 0.9971, 0.9969, 0.711], ["O", 0.1591, 0.9807, 0.6673], ["O", 0.8832, 0.9219, 0.8611], ["Sc", 0.7937, 0.1013, 0.8851], ["O", 0.1915, 0.6474, 0.7938], ["O", 0.5327, 0.524, 0.489], ["O", 0.006, 0.4752, 0.5005], ["O", 0.1259, 0.6336, 0.4564], ["O", 0.0488, 0.3525, 0.8682], ["O", 0.431, 0.3141, 0.5741], ["O", 0.0474, 0.2854, 0.6615], ["Ti", 0.1966, 0.7519, 0.8699], ["Ti", 0.0796, 0.1386, 0.5377], ["O", 0.8908, 0.382, 0.9861], ["O", 0.882, 0.5159, 0.8585], ["Sc", 0.9987, 0.3074, 0.7284], ["O", 0.1385, 0.7676, 0.6356], ["O", 0.1429, 0.5909, 0.8798], ["O", 0.3633, 0.1956, 0.7579], ["Sc", 0.2646, 0.0888, 0.7117], ["O", 0.1157, 0.6082, 0.9845], ["Sc", 0.0676, 0.5163, 0.8231], ["O", 0.6708, 0.6353, 0.8566], ["O", 0.2758, 0.5395, 0.5472], ["O", 0.7161, 0.7471, 0.4954], ["Sc", 0.2817, 0.6481, 0.6041], ["Ti", 0.3907, 0.8317, 0.526], ["O", 0.3043, 0.2206, 0.6606], ["O", 0.8775, 0.101, 0.6794], ["O", 0.0386, 0.0437, 0.4911], ["Sc", 0.4807, 0.6014, 0.6883], ["O", 0.1507, 0.526, 0.6282], ["Sc", 0.2766, 0.2586, 0.8196], ["O", 0.6613, 0.9095, 0.5755], ["Sc", 0.9513, 0.893, 0.9224], ["Sc", 0.7065, 0.1532, 0.7056], ["O", 0.2307, 0.0849, 0.567], ["Sc", 0.1422, 0.4438, 0.9199], ["Ti", 0.2451, 0.5411, 0.7462], ["O", 0.4767, 0.2598, 0.9491], ["O", 0.1868, 0.2621, 0.501], ["Ti", 0.3337, 0.1958, 0.5977], ["O", 0.099, 0.1459, 0.7359], ["O", 0.767, 0.2905, 0.4915], ["O", 0.7831, 0.2868, 0.8886], ["O", 0.2309, 0.0647, 0.9515], ["O", 0.4972, 0.7107, 0.5495], ["O", 0.9501, 0.8044, 0.7107], ["O", 0.8807, 0.8811, 0.4603], ["Sc", 0.7835, 0.9361, 0.8025], ["O", 0.4684, 0.0839, 0.6009], ["O", 0.6018, 0.7623, 0.7037], ["Ti", 0.4367, 0.3217, 0.8967], ["O", 0.7573, 0.662, 0.5851], ["O", 0.5545, 0.2612, 0.6776], ["O", 0.5158, 0.7197, 0.9466], ["O", 0.6282, 0.0101, 0.6677], ["O", 0.3638, 0.7256, 0.6602], ["O", 0.7272, 0.4086, 0.8161], ["Ti", 0.7681, 0.5311, 0.6244], ["Ti", 0.1886, 0.3717, 0.6547], ["O", 0.5413, 0.4538, 0.7407], ["O", 0.2157, 0.8936, 0.7435], ["O", 0.8081, 0.3078, 0.723], ["O", 0.009, 0.0748, 0.9052], ["O", 0.7544, 0.767, 0.7844], ["O", 0.3679, 0.7456, 0.8556], ["O", 0.9698, 0.3804, 0.7882], ["O", 0.2808, 0.8317, 0.5709], ["O", 0.3656, 0.3774, 0.4626], ["O", 0.2863, 0.4674, 0.9586], ["O", 0.6342, 0.1254, 0.9846], ["O", 0.6663, 0.0453, 0.8411], ["Sc", 0.5394, 0.3822, 0.625], ["O", 0.471, 0.9581, 0.4974], ["Ti", 0.9005, 0.3225, 0.8412], ["Sc", 0.5094, 0.6571, 0.8876], ["Sc", 0.1487, 0.9375, 0.6024], ["O", 0.4278, 0.5295, 0.6195], ["O", 0.764, 0.5559, 0.7521], ["O", 0.1067, 0.4623, 0.711], ["Ti", 0.7922, 0.6067, 0.812], ["Sc", 0.1381, 0.4181, 0.5414], ["O", 0.931, 0.7582, 0.9621], ["Sc", 0.5395, 0.099, 0.7992], ["O", 0.9594, 0.9543, 0.7765], ["O", 0.8566, 0.3933, 0.6121], ["O", 0.8624, 0.6102, 0.6667]]}, "definitions": "The barrier for holes is the channel's valence edge less the insulator's, and that for electrons is the insulator's conduction edge less the channel's. By our own rule, the glass's valence edge passes over one filled level for every 20 anions, which in oxides usually puts it 0.2 to 0.7 eV under the highest, and with nitrogen can put it further. Its conduction edge passes over up to as many empty levels that are spread over fewer than ten atoms.", "run_times": ["r²SCAN and HSE06 on the channel's crystal in our DFT code (8 atoms): 26 s on 16 vCPUs (Intel Xeon).", "melt, quench and vibrations of the glass with PET-MAD, 6 runs (108 atoms): 1,281 to 2,616 s each on 4 vCPUs (AMD EPYC, Intel Xeon).", "r²SCAN relaxation of the glass in our DFT code, 6 runs (108 atoms): 129 to 663 s each on 16 vCPUs (AMD EPYC, Intel Xeon).", "levels of the glass in our DFT code, once with HSE06 and twice with dielectric-dependent PBE0, 6 runs (108 atoms): 391 to 522 s each on 16 vCPUs (AMD EPYC, Intel Xeon).", "melt and quench of the insulator on the channel with PET-MAD, 10 runs (220 atoms): 527 to 1,508 s each on 16 vCPUs (AMD EPYC, Intel Xeon).", "r²SCAN relaxation of the stack in our DFT code, 10 runs (220 atoms): 136 to 450 s each on 16 vCPUs (AMD EPYC, Intel Xeon)."]}